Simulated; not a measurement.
{"film": "amorphous GeS₂", "guest": "Ba", "charge": "0", "method": "Plane-wave PAW DFT in our DFT code, at Γ, in fixed periodic cells with one added atom of the guest. Many starts were proposed by a learned potential, and r²SCAN found every structure here, with a cutoff of 330 eV, coarse grids and a held total spin. Energies are single points at those structures, with a free spin and the program's search for lower electronic states, in r²SCAN, r²SCAN+rVV10 and PBEsol at 570 eV, and in HSE06 and DD-PBE0 at 510 eV. (The cutoffs are smooth, and the program's warnings quote their upper ends, 10% higher.) Another method may prefer another site, spin or path than r²SCAN's. DD-PBE0 is PBE0 with 1/ε∞ of exact exchange, here 0.23. A full shell with a wide gap was tested for a magnetic state only in r²SCAN. There is no spin–orbit coupling, and no thermal or zero-point term. A cell's highest filled and lowest empty Kohn–Sham levels are given where they lie at the guest, shifted for its images, which can put them outside the gap.", "cells": "The film is modelled by 6 periodic cells, with no surface, which were chosen from 10 for a low energy and a wide gap. First a learned NEP potential quenched them from the melt at a median rate of about 0.5 K/ps under 0.3 GPa, and the learned PET-MAD-S 1.6 annealed those. r²SCAN, in an earlier build of our DFT code, then aged each by keeping whichever of over 100 local disturbances lowered it, and r²SCAN+rVV10 relaxed it to zero stress. This record uses 2 of them. ", "check_against_measurements": "This film and charge haven't been checked. In the method's main check, which it missed, singly charged ions' barriers in SiO₂ and As₂Se₃ were about a quarter too low. Six looser comparisons were from 56% too low to 31% too high, and four disputed or doubtful measurements were missed by factors of 2 to 9.", "known_errors": "Cells' barriers scatter by a median 21% of their mean. A missed chain leaves a barrier too high, and a missed site too low. Searched twice as hard from another seed, 11 barriers under 2.8 eV moved by a mean of 7% (37% at worst). Higher ones are usually too high: 11 moved by a mean of 12% (39% at worst), mostly downwards. The RPA, at r²SCAN's structures, differed from 113 full shells' barriers by a mean of 4%, and VASP's r²SCAN from 14 barriers by 1%. In cells four times as large, 9 barriers at charge +1 moved by a mean of 1.4%, and 3 other saddles weren't found again. Real films have rarer and deeper traps, and other defects, than a few small cells do.", "film_alone": {"atoms_in_a_cell": {"Ge": 34, "S": 68}, "density_g_per_cm3": 2.77, "r²SCAN_permittivity_at_Γ_as_a_median_of_three_cells": {"static": 6.29, "optical": 4.33}, "flaws_summed_over_these_cells": {"Ge with 2 bonds": 3, "Ge with 3 bonds": 2}}, "definitions": "A cell's barrier is the highest top on the lowest chain of hops found that takes the guest from its lowest site to a site at least 10 Å away, and counts from the lowest site. The search, in r²SCAN, pulled the guest from the low sites in many directions, ran elastic bands between some of them, converged the saddles that mattered, and relaxed to both sides of each. The other methods were run only at the first site and r²SCAN's one or two highest tops, so they can miss their own highest. It's that atom's own barrier, with no field and no other defect. The charge is the whole cell's, and the barrier has no correction for its images. The film's strain energy is that of its atoms as they stand, with the guest taken away, over the untouched film. Its lasting change compares the last site with the first, each emptied and relaxed. Two of the film's atoms count as bonded up to 0.33 Å over their covalent radii's sum, unless both are Si, Ge, B or P and they share two or more N, O or C neighbours. A bond is listed as broken or made only if their distance also changes by over 0.5 Å, and a metal's contacts with metals, Si or Ge aren't listed.", "this_charge's_mean_energy_over_the_stablest_at_mid-gap_eV": {"r²SCAN": 0.0, "HSE06": 0.0}, "mean_barrier_eV": {"r²SCAN": 1.22, "r²SCAN+rVV10": 1.24, "PBEsol": 1.21, "HSE06": 1.26, "DD-PBE0": 1.27}, "methods_spread_percent_of_r²SCAN's": 5, "methods_agree_on_the_cells'_order": true, "rates": {"about": "log₁₀ of the rate a second of such a move, from each method's mean barrier, with an assumed prefactor of 10¹³ a second, no field, and the film and the charge unchanged. An error of 0.2 eV is 1.5 powers of ten at 400 °C.", "100 °C": {"r²SCAN": -3.5, "r²SCAN+rVV10": -3.7, "PBEsol": -3.3, "HSE06": -4.0, "DD-PBE0": -4.2, "r²SCAN's_slowest_and_fastest_cells": [-9.3, 2.3]}, "400 °C": {"r²SCAN": 3.9, "r²SCAN+rVV10": 3.7, "PBEsol": 3.9, "HSE06": 3.6, "DD-PBE0": 3.5, "r²SCAN's_slowest_and_fastest_cells": [0.7, 7.1]}}, "by_cell": {"cell 1": {"search": "182 pulls and 4 bands met 109 sites and 24 converged saddles, in 8,465 force calls, of which the last 3,794 gained little or nothing.", "barrier_eV": {"r²SCAN": 1.65, "r²SCAN+rVV10": 1.68, "PBEsol": 1.67, "HSE06": 1.78, "DD-PBE0": 1.8}, "r²SCAN": {"lowest_site": {"film's_bonds_changed": {"broken": {"Ge–S": 1}}, "neighbours_Å": "S 3.14, S 3.15, S 3.16, S 3.19, S 3.28, S 3.29, S 3.50", "guest's_Bader_charge_e": 1.54, "cell's_moment_μB": 0, "film's_strain_energy_eV": 2.06, "atoms_within_3.6_Å_of_the_guest_xyz": "S 1.41 -2.07 1.90; S 2.51 -1.33 -1.38; S -1.61 0.69 2.63; S 2.20 1.82 1.42; S -1.93 -2.47 0.96; S -0.79 -1.61 -2.76; S 1.13 1.49 -2.95"}, "highest_top": {"distance_from_the_lowest_site_Å": 10.1, "film's_bonds_changed_since_then": {"broken": {"Ge–S": 1}, "made": {"Ge–S": 1}}, "neighbours_Å": "S 3.15, S 3.23, S 3.37, S 3.44, S 3.50, S 3.54, S 3.73, S 3.77", "guest's_Bader_charge_e": 1.63, "cell's_moment_μB": 0, "film's_strain_energy_eV": 2.27, "atoms_within_3.6_Å_of_the_guest_xyz": "S -1.56 2.25 -1.58; S 0.79 -2.90 1.18; S -2.06 -2.67 -0.09; S 2.04 0.24 2.76; S 1.84 2.43 -1.71; S -1.55 -0.88 3.06"}, "hops": [{"top_eV": 0.24, "neighbours_at_the_top_Å": "S 3.11, S 3.15, S 3.15, S 3.31, S 3.32, S 3.42, S 3.46", "next_site_eV": 0.01, "neighbours_there_Å": "S 3.16, S 3.20, S 3.23, S 3.28, S 3.29, S 3.50, S 3.52, S 3.56", "guest_moves_Å": 1.2, "film's_largest_move_Å": 1.1}, {"top_eV": 1.13, "neighbours_at_the_top_Å": "S 3.10, S 3.13, S 3.15, S 3.19, S 3.52, S 3.58", "next_site_eV": 0.7, "neighbours_there_Å": "S 3.05, S 3.08, S 3.09, S 3.24, S 3.35, S 3.35, S 3.35, S 3.62", "guest_moves_Å": 6.5, "film's_largest_move_Å": 1.0, "lesser_sites_passed": 3}, {"top_eV": 1.6, "neighbours_at_the_top_Å": "S 3.02, S 3.09, Ge 3.13, S 3.14, S 3.38, Ge 3.40", "next_site_eV": 1.19, "neighbours_there_Å": "S 3.16, S 3.19, Ge 3.21, S 3.37, Ge 3.37, S 3.37, S 3.56, S 3.71", "guest_moves_Å": 4.5, "film's_largest_move_Å": 0.8}, {"top_eV": 1.43, "top_is": "a site with next to no barrier beside it", "neighbours_at_the_top_Å": "S 3.22, S 3.29, S 3.37, Ge 3.40, S 3.51, S 3.59", "next_site_eV": 0.87, "neighbours_there_Å": "S 3.13, S 3.29, S 3.35, S 3.39, S 3.42, Ge 3.43, S 3.44, S 3.50", "guest_moves_Å": 0.2, "film's_largest_move_Å": 2.7, "lesser_sites_passed": 2}, {"top_eV": 1.52, "neighbours_at_the_top_Å": "S 3.11, S 3.13, S 3.23, S 3.27, Ge 3.74", "next_site_eV": 1.19, "neighbours_there_Å": "S 3.17, S 3.20, S 3.22, S 3.24, S 3.49, S 3.50, S 3.57, Ge 3.87", "guest_moves_Å": 4.0, "film's_largest_move_Å": 2.6, "lesser_sites_passed": 2}, {"top_eV": 1.65, "neighbours_at_the_top_Å": "S 3.15, S 3.23, S 3.37, S 3.44, S 3.50, S 3.54, S 3.73, S 3.77", "next_site_eV": 0.91, "neighbours_there_Å": "S 3.08, S 3.16, S 3.17, S 3.23, S 3.47, S 3.47, S 3.59", "guest_moves_Å": 6.5, "film's_largest_move_Å": 1.6, "lesser_sites_passed": 1}], "film's_bonds_changed_at_the_end": {"broken": {"Ge–S": 1}, "made": {"Ge–S": 1}}, "lasting_change_in_the_film_eV": 0.17}}, "cell 2": {"search": "155 pulls and 14 bands met 71 sites and 15 converged saddles, in 5,770 force calls, of which the last 3,868 gained little or nothing.", "barrier_eV": {"r²SCAN": 0.79, "r²SCAN+rVV10": 0.79, "PBEsol": 0.76, "HSE06": 0.74, "DD-PBE0": 0.74}, "r²SCAN": {"lowest_site": {"film's_bonds_changed": {"broken": {"S–S": 1}, "made": {"Ge–S": 1}}, "neighbours_Å": "S 3.06, S 3.28, S 3.34, S 3.41, S 3.49, S 3.50, S 3.50, S 3.54, S 3.63", "guest's_Bader_charge_e": 1.56, "cell's_moment_μB": 0, "film's_strain_energy_eV": 1.95, "atoms_within_3.6_Å_of_the_guest_xyz": "S -1.85 -1.97 -1.44; S 1.36 -2.78 1.10; S -0.21 1.20 -3.11; S -2.72 -0.10 2.05; S 3.44 -0.23 -0.52; S 1.21 3.25 -0.46; S 1.70 -1.91 -2.40; S -2.36 2.58 -0.56"}, "highest_top": {"distance_from_the_lowest_site_Å": 4.4, "film's_bonds_changed_since_then": "none", "neighbours_Å": "S 2.91, S 3.12, S 3.42, S 3.43, S 3.44, S 3.56", "guest's_Bader_charge_e": 1.58, "cell's_moment_μB": 0, "film's_strain_energy_eV": 1.54, "atoms_within_3.6_Å_of_the_guest_xyz": "S 2.60 1.30 0.17; S -1.30 -2.63 -1.05; S 2.04 -2.19 1.66; S -3.01 -0.67 1.50; S 2.31 -1.77 -1.84; S -3.17 0.48 -1.55; Ge -3.21 -1.51 -0.59"}, "hops": [{"top_eV": 0.62, "neighbours_at_the_top_Å": "S 2.94, S 3.09, S 3.10, S 3.19, S 3.23, S 3.56", "next_site_eV": 0.36, "neighbours_there_Å": "S 3.02, S 3.04, S 3.24, S 3.33, S 3.36, S 3.39, S 3.58, S 3.79", "guest_moves_Å": 4.5, "film's_largest_move_Å": 1.5, "lesser_sites_passed": 3}, {"top_eV": 0.79, "neighbours_at_the_top_Å": "S 2.91, S 3.12, S 3.42, S 3.43, S 3.44, S 3.56", "next_site_eV": 0.22, "neighbours_there_Å": "S 3.02, S 3.03, S 3.21, S 3.28, S 3.29, S 3.55", "guest_moves_Å": 4.2, "film's_largest_move_Å": 0.7}, {"top_eV": 0.69, "neighbours_at_the_top_Å": "S 3.04, S 3.06, S 3.10, S 3.17", "next_site_eV": 0.27, "neighbours_there_Å": "S 3.22, S 3.24, S 3.24, S 3.29, S 3.40, S 3.48, S 3.54", "guest_moves_Å": 6.0, "film's_largest_move_Å": 0.4, "lesser_sites_passed": 3}, {"top_eV": 0.56, "neighbours_at_the_top_Å": "S 3.14, S 3.21, S 3.25, S 3.36, S 3.61, S 3.65", "next_site_eV": 0.4, "neighbours_there_Å": "S 3.17, S 3.24, S 3.25, S 3.30, S 3.30, S 3.37", "guest_moves_Å": 3.2, "film's_largest_move_Å": 0.5, "lesser_sites_passed": 2}, {"top_eV": 0.72, "neighbours_at_the_top_Å": "S 3.11, S 3.16, S 3.18, S 3.41, S 3.62", "next_site_eV": 0.69, "neighbours_there_Å": "S 3.14, S 3.15, S 3.22, S 3.33, S 3.43, Ge 3.48, S 3.52, S 3.63", "guest_moves_Å": 1.9, "film's_largest_move_Å": 0.3}], "film's_bonds_changed_at_the_end": "none", "lasting_change_in_the_film_eV": 0.0}}}, "doubts": ["Some of these results are doubtful; see the notes after them."], "notes_on_the_results": {"doubts": ["At the lowest site in cell 1, the guest binds to or undoes a flaw of the cell's own (Ge with 2 bonds), which may hold some of the charge, and may be rarer in a real film.", "At the lowest site in cell 2, the guest binds to or undoes a flaw of the cell's own (Ge with 3 bonds), which may hold some of the charge, and may be rarer in a real film."]}, "run_times": ["further relaxations at one charge, in r²SCAN at the searches' cutoff, in our DFT code (103 atoms): 89 s on one H200.", "a stretch of the search for hops, in r²SCAN at the searches' cutoff, in our DFT code (103 atoms): 981 s on one H200.", "single points in r²SCAN, with the search for lower states, in our DFT code, 8 runs (102 to 103 atoms): 379 to 2,903 s each on 8 vCPUs (AMD EPYC 9755).", "single points in r²SCAN, then r²SCAN+rVV10, then PBEsol, with the search for lower states, in our DFT code, 6 runs (103 atoms): 149 to 324 s each on 8 vCPUs (AMD EPYC 9755).", "single points in HSE06, then DD-PBE0, with the search for lower states, in our DFT code, 6 runs (103 atoms): 17 to 38 s each on one H100.", "relaxations of the film with the guest taken out, in r²SCAN at the searches' cutoff, in our DFT code, 2 runs (102 atoms): 682 to 696 s each on 4 vCPUs (AMD EPYC 9755).", "further relaxations at one charge, in r²SCAN at the searches' cutoff, in our DFT code (103 atoms): 78 s on one H100.", "a stretch of the search for hops, in r²SCAN at the searches' cutoff, in our DFT code (103 atoms): 772 s on one H100."]}